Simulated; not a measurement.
{"formula": "In2Pa2S5", "space_group": "Cmce", "property": "band gap", "method": {"name": "HSE06, without phonons or spin–orbit coupling", "program": "dft", "known_error": "We have no test on such magnets, and in our tests on four magnetic dioxides of actinides HSE06 missed the measured gap by 0.3 eV on average."}, "notes": ["The least direct gap is taken within one spin.", "HSE06's band edges were sought on its k-mesh, at points where the ground state's bands lie at or near their edges, and where its own levels pointed to a narrower gap. So a place that symmetry doesn't fix is usually taken from those bands, and is only rough.", "HSE06 with spin–orbit coupling isn't set up here for magnets.", "Spin–orbit coupling, which is left out, splits a partly filled f shell, and may change this gap markedly.", "Coordinates of k are in the reciprocal axes of the conventional cell.", "The remaining notes are on the crystal's structure and ground state.", "Few compounds of Pa have been made, so a missing competing phase is likelier than usual.", "A partly filled 5f shell has several states in r²SCAN, and a calculation can end in one that is up to 0.1 eV per atom above the lowest, with another gap and another ranking of the magnetic orders.", "r²SCAN puts the filled 5f levels of protactinium too high and the empty ones too low, which can close a gap, and then makes its magnetic order unreliable.", "r²SCAN+rVV10 can give a metal moments that are too large, or that the real one lacks, and can choose the wrong order."], "caution": "The crystal's structure or ground state is in some doubt; see the notes after the results.", "structure": {"cell": {"a": 15.43, "b": 7.557, "c": 7.543}, "sites": [["In", "8d", 0.203, 0, 0], ["Pa", "8f", 0, 0.1588, 0.3414], ["S", "4a", 0, 0, 0], ["S", "16g", 0.113, 0.148, 0.6477]], "relaxed_in": "r²SCAN+rVV10", "starting_structure": "a calculated one from the Alexandria database"}, "values": {"band_gap_eV": 0.85, "gap_type": "indirect, but nearly direct", "valence_top_at": "Γ", "conduction_bottom_at": "near k = (0.45, 0, 0)", "least_direct_gap_eV": 0.88, "least_direct_gap_at": "Γ", "band_gap_with_spin_orbit_eV": null, "sizes_of_the_largest_moments_within_atomic_spheres_μB": {"Pa": 0.84}}, "ground_state": {"method": "r²SCAN+rVV10", "program": "dft", "energy_above_hull_meV_per_atom": 102, "band_gap_eV": 0.0, "band_gap_with_spin_orbit_eV": 0.0, "magnetic_order": "ferromagnetic", "kind_of_order_is_decided_in_this_method": false}, "notes_on_the_results": {"notes": ["At their nearest, the two edges' k-points lie 0.18 Å⁻¹ apart.", "Both edges belong to the majority spin.", "The structure was relaxed as a metal's, since r²SCAN+rVV10 leaves it no gap.", "The remaining notes are on the crystal's structure and ground state.", "The ground state's moments on protactinium are the spins alone, without the orbital moments that spin–orbit coupling brings. The real moments on protactinium, and their order, may be quite different, or they may vanish.", "The magnetic order is undecided, since the lowest states are too close to rank with confidence.", "Spin–orbit coupling takes the ground state's density of states at the Fermi level from 0.20 to 0.44 per eV per atom."]}, "run_times": {"this_property": ["HSE06 single point with band energies, 3 runs (18 atoms, 36 k-points, spin-polarised): from 55 min (bands at 4 k-points) to 64 min (bands at 8 k-points) on 16 vCPUs (Intel Xeon), summing to 2.9 h.", "HSE06 single point with band energies (18 atoms, 36 k-points, bands at 8 k-points, spin-polarised): 12 min on 32 vCPUs (Intel Xeon).", "PBEsol+U single point, 3 runs (18 atoms, 6 k-points, spin-polarised): 36 s to 5.1 min each on 4 vCPUs (Intel Xeon), summing to 6.8 min.", "PBEsol+U search for the lowest filling of the orbitals (18 atoms, 6 k-points, spin-polarised, light settings): 1.8 min on 4 vCPUs (Intel Xeon).", "Together these used 53 vCPU-hours."]}}